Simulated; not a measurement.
{"formula": "ZnIn4P4S", "space_group": "R3m", "property": "band gap under pressure", "method": {"name": "r²SCAN+rVV10, from cells of slightly less and more volume with the shape and atoms relaxed, at 0 K", "program": "dft", "known_error": "In our tests of r²SCAN on nine mostly stiff crystals without moments, the gap's dE/d ln V was on average 1.0 eV from the measured one and its dE/dP 7 meV per GPa, though a soft crystal's error per GPa can be many times that."}, "caution": "The crystal's structure or ground state is in some doubt; see the notes after the results.", "structure": {"cell": {"a": 4.113, "c": 50.026}, "sites": [["Zn", "3a", 0, 0, 0], ["In", "3a", 0, 0, 0.2001], ["In", "3a", 0, 0, 0.3966], ["In", "3a", 0, 0, 0.6015], ["In", "3a", 0, 0, 0.7983], ["P", "3a", 0, 0, 0.0461], ["P", "3a", 0, 0, 0.2513], ["P", "3a", 0, 0, 0.4478], ["P", "3a", 0, 0, 0.8495], ["S", "3a", 0, 0, 0.6516]], "relaxed_in": "r²SCAN+rVV10", "starting_structure": "a calculated one, made by putting other elements into a structure from the Materials Project or the Crystallography Open Database and relaxing it with the learned potential PET-OMat"}, "values": {"gap_slope_with_pressure_meV_per_GPa": 48.3, "gap_slope_with_log_volume_eV": -3.4, "least_direct_gap_slope_with_log_volume_eV": -3.4, "hydrostatic_bulk_modulus_GPa": 70.5}, "ground_state": {"method": "r²SCAN+rVV10", "program": "dft", "energy_above_hull_meV_per_atom": 38, "band_gap_eV": 0.98, "magnetic_order": "none"}, "notes_on_the_results": {"notes": ["With 2% less and more volume (steps of 0.02 in ln V), and the shape and atoms relaxed, the pressure changes by +1.47 and −1.35 GPa, which is a bulk modulus of 70.5 GPa. Each 1% of volume changes a by 0.34% and c by 0.33%.", "The r²SCAN+rVV10 gap changes by +65 meV when squeezed and by −71 meV when stretched, so dE/d ln V is −3.40 eV and dE/dP is 48.3 meV per GPa.", "The gap stays direct, so the least direct gap has nearly the same slope.", "The remaining notes are on the crystal's structure and ground state.", "At its size, the gap in r²SCAN+rVV10 is typically 20 to 40% too narrow, by our tests, and can be under half the real one."]}, "run_times": {"this_property": ["r²SCAN+rVV10 relaxation in a fixed cell, 5 runs (10 atoms, 196 k-points): from 8 s (1 step) to 16 s (4 steps) on 16 vCPUs (AMD EPYC), summing to 55 s.", "r²SCAN+rVV10 single point with band energies, 3 runs (10 atoms, bands at 25 k-points): from 12 s (49 k-points) to 15 s (121 k-points) on 4 vCPUs (AMD EPYC), summing to 42 s.", "Together these used 17 vCPU-minutes."]}}